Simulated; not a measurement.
{"material": "Pnma Ca₂Sn(001) on R-3c InF₃(10-14)", "family": "junctions of semiconductors and insulators", "design": {"substrate": "InF3", "film": "Ca2Sn", "fit": 1}, "method": "One abrupt interface between two stoichiometric slabs in vacuum, at 0 K, with the film strained to the substrate. Indices are on the axes of each space group's standard setting. Each crystal was relaxed beforehand in r²SCAN+rVV10 in VASP. The learned potential PET-MAD ranked its faces and endings, and with D3 chose the arrangement, and but for magnetic metals and some other magnets set the film's thinning and inner displacements and each slab's far face, which DFT holds as they are. r²SCAN+rVV10 in our DFT code (PAW, 480 eV, dipole correction) relaxed up to 6 Å on each side of the interface, and the same atoms of each slab alone, for up to three pairs of endings. The values are those of the pair with the highest work of separation less the cost of its two cuts, which is the potential's less what the bare slabs gain in DFT. Band edges are those of the unstrained bulk crystals in HSE06, plus any spin–orbit shift from r²SCAN in VASP, lined up by the atoms' potentials in each slab's middle, and followed to the interface along any field there.", "check_against_measurements": {"summary": "The valence offsets were compared with published measurements on 103 pairs, whatever face was measured, and the conduction offsets on 40, many of them derived from measured gaps. They were 0.91 and 0.93 eV off (root mean square). Half of the valence offsets were within 0.38 eV, but 19 missed by over 1 eV, and the worst by 3.9 eV. Sorted afterwards, those with a face that is said to be made neutral by a partly filled plane, or with a warning of a field, did no better than predicting no change, and those with a gap of over 6 eV were about 1.2 eV off. The work and the dipole are unchecked. About a fifth of the library was added after this comparison: most of its magnets, ordered alloys and semimetals, every crystal of over 24 atoms, and those with Pr, Nd or a noble gas.", "properties": {"valence offset": {"bar": "missed, with a mean error in a change of 0.92 eV, against a bar of 0.35 and 1.76 for predicting no change", "least_change_taken_as_resolved": "0.95 eV"}, "conduction offset": {"bar": "missed, with a mean error in a change of 0.70 eV, against a bar of 0.35 and 1.42 for predicting no change", "least_change_taken_as_resolved": "0.95 eV"}}}, "known_limit": "Our DFT code often warns that a k-mesh, which is shifted off Γ, lacks the crystal's symmetry. For 107 bulk crystals with that warning, the HSE06 gaps were within 0.1 eV of VASP's. Its effect on the slabs is untested.", "warnings": ["Nothing tests how far the two crystals would react in time, or whether this interface could be grown. Other faces, endings or oxygen contents can give very different values."], "caution": "Some of these results are doubtful; see the notes after them.", "substrate": {"formula": "InF3", "space_group": "R-3c", "lattice_lengths_A": [5.083, 5.083, 14.821], "face": "(10-14)", "cells_in_the_ending": 1, "outer_planes_before_relaxing": "F₂, In₂F₂ at 1.0 Å, F₂ at 1.9 Å, F₂ at 2.8 Å", "on_the_relaxed_bare_face": "each element's outermost atom lies at a depth of 0.0 Å for F and 1.5 Å for In", "hse06_gap_eV": 6.44, "r2scan_rvv10_gap_without_spin_orbit_coupling_eV": 5.04, "spin_orbit_coupling_included": true, "bare_ionisation_energy_eV": 12.39, "bare_electron_affinity_eV": 5.96}, "film": {"formula": "Ca2Sn", "space_group": "Pnma", "lattice_lengths_A": [7.907, 5.04, 9.531], "face": "(001)", "cells_in_the_ending": 1, "outer_planes_before_relaxing": "Ca, Sn at 0.7 Å, Ca at 1.1 Å, Ca at 2.4 Å", "on_the_relaxed_bare_face": "each element's outermost atom lies at a depth of 0.0 Å for Ca and 0.6 Å for Sn", "note": "The lattice lengths are the unstrained crystal's, and the bare levels the strained film's.", "hse06_gap_eV": 0.38, "r2scan_rvv10_gap_without_spin_orbit_coupling_eV": 0.31, "spin_orbit_coupling_included": true, "bare_ionisation_energy_eV": 2.72, "bare_electron_affinity_eV": 2.34}, "fit": "1 cell of Ca₂Sn(001) on 1 of InF₃(10-14), with [010] along [1-210], in 39.0 Å² and 86 atoms; the film is strained by +0.8% and −3.0% in the plane and +0.6% along its normal", "values": {"valence_offset_eV": 6.42, "conduction_offset_eV": 0.36, "work_of_separation_J_per_m2": 2.71, "shortest_distance_across_A": 2.19, "interface_dipole_eV": -3.25, "alignment": "staggered (type II), with the lower conduction edge in InF₃ and the higher valence edge in Ca₂Sn"}, "standard_errors": {"valence_offset_eV": 0.2, "conduction_offset_eV": 0.2, "interface_dipole_eV": 0.2}, "definitions": {"valence_offset_eV": "The film's valence edge less the substrate's.", "conduction_offset_eV": "The film's conduction edge less the substrate's.", "work_of_separation_J_per_m2": "The energy to part the interface into two relaxed slabs, with the film still strained.", "shortest_distance_across_A": "The shortest distance between an atom of the substrate and one of the film.", "interface_dipole_eV": "How far joining raises the film's levels against the substrate's, from where a common vacuum level puts them.", "standard_errors": "Rough allowances for tied endings, a field in a slab, charge in r²SCAN's bands or a semimetal's gap on the k-mesh. They aren't statistical, and leave out the method's own error."}, "search": ["the learned potential PET-MAD, with D3's dispersion, relaxed 32 placings, and has a work of separation of 3.04 J/m² for this one", "InF₃ ends, before relaxing and in one cell of its face, in F₂, In₂F₂ at 1.0 Å, F₂ at 1.9 Å, F₂ at 2.8 Å", "Ca₂Sn ends, before relaxing and in one cell of its face, in Ca, Sn at 0.7 Å, Ca at 1.1 Å, Ca at 2.4 Å"], "other_endings": [], "bonding": "shortest distance across 2.19 Å (Ca–F, the film's atom first); contacts within 1.17 times their covalent radii and 0.7 Å of both atoms' shortest: Ca–F 20.5 per nm² at 2.19–2.42 Å, Sn–In 2.6 per nm² at 2.70 Å", "structure": {"cell_A": [[5.083, 0.0, 0.0], [0.0, 7.672, 0.0], [0.0, 0.0, 57.6]], "symbols": "F F In In F F F F F F In In F F F F F F In In F F F F F F In In F F F F F F In In F F F F F F In In F F F F F F In In F F F F Ca Sn Ca Ca Sn Ca Ca Sn Ca Ca Sn Ca Ca Sn Ca Ca Sn Ca Ca Sn Ca Ca Sn Ca Ca Sn Ca Ca Sn Ca", "substrate_atoms": 56, "positions_from_the_learned_potential_A": [[1.12, 3.41, 7.3], [3.95, 7.29, 7.33], [5.02, 6.64, 8.81], [0.07, 2.79, 8.8], [0.83, 0.86, 8.93], [4.27, 4.7, 8.9], [3.44, 2.08, 9.72], [1.65, 5.92, 9.72], [4.16, 6.97, 10.67], [0.93, 3.14, 10.65], [2.57, 2.33, 11.62], [2.51, 6.17, 11.63], [3.33, 4.26, 11.64], [1.75, 0.43, 11.65], [0.84, 5.42, 12.57], [4.25, 1.59, 12.57], [1.67, 2.64, 13.48], [3.41, 6.48, 13.48], [0.0, 5.71, 14.45], [0.0, 1.87, 14.45], [0.81, 7.63, 14.45], [4.28, 3.79, 14.45], [3.41, 1.11, 15.42], [1.67, 4.94, 15.42], [4.21, 6.01, 16.32], [0.87, 2.17, 16.32], [2.54, 1.4, 17.28], [2.54, 5.24, 17.28], [3.35, 3.32, 17.28], [1.74, 7.16, 17.28], [0.87, 4.47, 18.25], [4.21, 0.64, 18.25], [1.67, 1.7, 19.15], [3.41, 5.54, 19.15], [0.0, 4.77, 20.12], [0.0, 0.94, 20.12], [0.81, 6.69, 20.12], [4.28, 2.85, 20.12], [3.41, 0.17, 21.09], [1.67, 4.0, 21.09], [4.23, 5.06, 22.06], [0.82, 1.29, 22.01], [2.47, 0.42, 22.86], [2.53, 4.27, 22.93], [3.47, 2.31, 23.13], [1.76, 6.19, 22.96], [0.93, 3.44, 23.9], [3.74, 0.19, 24.55], [1.28, 0.93, 24.52], [3.67, 4.28, 24.75], [4.71, 2.19, 25.01], [4.62, 5.42, 26.43], [0.32, 3.43, 26.61], [3.05, 2.17, 26.4], [1.38, 5.91, 25.58], [0.13, 0.97, 26.77], [4.1, 0.26, 50.3], [1.56, 1.89, 49.65], [1.56, 5.03, 49.51], [4.1, 2.76, 48.04], [4.1, 5.89, 47.75], [1.56, 0.24, 46.91], [1.56, 4.07, 45.78], [4.1, 2.05, 44.97], [4.1, 6.51, 44.62], [1.56, 1.34, 43.25], [1.56, 5.82, 42.91], [4.1, 3.77, 42.14], [4.1, 7.6, 40.95], [1.56, 1.98, 40.17], [1.56, 5.18, 39.83], [4.1, 2.68, 38.46], [4.11, 5.88, 38.11], [1.57, 0.26, 37.34], [1.56, 4.1, 36.15], [4.1, 2.05, 35.38], [4.1, 6.51, 35.03], [1.56, 1.34, 33.66], [1.56, 5.82, 33.32], [4.09, 3.78, 32.39], [4.13, 0.09, 31.52], [1.62, 2.11, 30.66], [1.46, 5.23, 30.13], [4.3, 2.33, 28.42], [3.94, 6.41, 28.82], [2.14, 0.09, 26.51]], "relaxed_positions_A": [[1.12, 3.41, 7.3], [3.95, 7.29, 7.33], [5.02, 6.64, 8.81], [0.07, 2.79, 8.8], [0.83, 0.86, 8.93], [4.27, 4.7, 8.9], [3.44, 2.08, 9.72], [1.65, 5.92, 9.72], [4.16, 6.97, 10.67], [0.93, 3.14, 10.65], [2.57, 2.33, 11.62], [2.51, 6.17, 11.63], [3.33, 4.26, 11.64], [1.75, 0.43, 11.65], [0.84, 5.42, 12.57], [4.25, 1.59, 12.57], [1.67, 2.64, 13.48], [3.41, 6.48, 13.48], [0.0, 5.71, 14.45], [0.0, 1.87, 14.45], [0.81, 7.63, 14.45], [4.28, 3.79, 14.45], [3.41, 1.11, 15.42], [1.67, 4.94, 15.42], [4.21, 6.01, 16.32], [0.87, 2.17, 16.32], [2.54, 1.4, 17.28], [2.54, 5.24, 17.28], [3.35, 3.32, 17.28], [1.74, 7.16, 17.28], [0.87, 4.47, 18.25], [4.21, 0.64, 18.25], [1.67, 1.7, 19.15], [3.41, 5.54, 19.15], [0.0, 4.77, 20.12], [0.0, 0.94, 20.12], [0.81, 6.69, 20.12], [4.28, 2.85, 20.12], [3.41, 0.17, 21.09], [1.67, 4.0, 21.09], [4.21, 5.07, 22.02], [0.84, 1.29, 21.98], [2.48, 0.41, 22.91], [2.52, 4.29, 22.97], [3.47, 2.31, 23.18], [1.7, 6.19, 22.91], [0.93, 3.46, 23.99], [3.71, 0.14, 24.68], [1.24, 0.92, 24.55], [3.69, 4.34, 24.81], [4.69, 2.21, 25.07], [4.64, 5.46, 26.43], [0.28, 3.47, 26.75], [3.03, 2.18, 26.5], [1.4, 5.93, 25.58], [0.15, 0.99, 26.84], [4.1, 0.2, 50.3], [1.55, 1.84, 49.64], [1.55, 4.98, 49.5], [4.1, 2.7, 48.03], [4.1, 5.84, 47.74], [1.56, 0.19, 46.91], [1.56, 4.02, 45.77], [4.1, 1.99, 44.96], [4.1, 6.46, 44.62], [1.56, 1.29, 43.25], [1.56, 5.76, 42.9], [4.1, 3.71, 42.13], [4.1, 7.55, 40.94], [1.56, 1.93, 40.16], [1.56, 5.13, 39.82], [4.1, 2.63, 38.45], [4.1, 5.83, 38.11], [1.56, 0.2, 37.34], [1.56, 4.04, 36.14], [4.1, 1.99, 35.37], [4.1, 6.46, 35.03], [1.56, 1.29, 33.66], [1.56, 5.76, 33.31], [4.08, 3.75, 32.41], [4.12, 0.07, 31.56], [1.62, 2.1, 30.68], [1.47, 5.22, 30.07], [4.29, 2.29, 28.47], [3.96, 6.46, 28.84], [2.13, 0.11, 26.52]], "largest_force_eV_per_A": 0.069}, "notes_on_the_results": {"warnings": ["The slab of InF₃ carries a field, by which its levels are put 0.13 eV lower at the interface than in its middle. The values are less sure for that.", "In r²SCAN's narrower gaps the two crystals' bands overlap, so charge that passes between them may make the offsets too small.", "The joined cell has rearranged, moving an atom of F in InF₃ by 2.6 Å and an atom of Ca in Ca₂Sn by 1.4 Å, and another search could end elsewhere.", "The crystals have begun to react or mix, and the values include that. These atoms have lost at least half of their shortest bonds to their own crystal, and are bonded to the other: 1 F of InF₃ (from In to Ca).", "The calculated cell of InF₃ differs in shape from its measured one by over 5%, so the fit and the strains may not be the real crystal's."]}, "run_times": ["structure search with the learned potential PET-MAD and D3 (86 atoms): 312 s on 16 vCPUs (AMD EPYC).", "r²SCAN+rVV10 potentials and edges of a bulk crystal in our DFT code, 2 runs (8 to 12 atoms): 7 to 10 s each on 16 vCPUs (AMD EPYC).", "HSE06 band edges of a bulk crystal in our DFT code, 2 runs (8 to 12 atoms): 8 to 13 s each on 16 vCPUs (AMD EPYC, Intel Xeon).", "r²SCAN+rVV10 relaxation of a slab in our DFT code, 3 runs (30 to 86 atoms): 39 to 199 s each on 16 vCPUs (AMD EPYC).", "r²SCAN+rVV10 single point of a slab in our DFT code, 3 runs (30 to 86 atoms): 27 to 98 s each on 16 vCPUs (AMD EPYC)."]}